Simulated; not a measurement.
{"material": "amorphous Ge₃₀P₁₀Se₄₂Te₁₈", "nominal_atomic_percent": {"Ge": 30.0, "P": 10.0, "Se": 42.0, "Te": 18.0}, "how_its_cells_were_made": "A learned potential (a NEP) cooled 6 melts of about 100 atoms (starting temperature 1200 K) at 0.7 K/ps, under 0.3 GPa, and another, PET-MAD, annealed them. VASP, in r²SCAN+rVV10 without spin, then relaxed each glass's atoms and volume at 0 K. The melts were cooled under a load, which was chosen to bring six trial glasses near their measured densities. So fast a quench leaves more disorder than a real glass has, and the composition may really crystallise or unmix.", "cell": "Number 6 of 6. One cell's values scatter about the glass's.", "atoms_in_the_cell": {"Ge": 30, "P": 10, "Se": 42, "Te": 18}, "structure": {"method": "A learned potential's quench, last relaxed in r²SCAN+rVV10 by our DFT code.", "cubic_cell_side_angstrom": 14.297, "positions_angstrom": {"Ge": [[14.24, 12.55, 6.56], [10.36, 6.39, 10.58], [1.12, 2.86, 13.17], [4.78, 12.99, 8.58], [6.08, 9.75, 8.68], [11.59, 4.21, 3.59], [3.97, 6.54, 7.85], [13.84, 1.99, 2.06], [13.84, 9.86, 12.16], [9.96, 0.08, 12.86], [8.89, 8.47, 10.83], [4.73, 2.26, 13.62], [9.42, 10.78, 4.35], [9.32, 8.58, 7.25], [6.03, 12.8, 3.07], [8.81, 0.1, 4.77], [4.09, 4.23, 5.06], [13.76, 2.92, 9.75], [11.45, 7.74, 13.47], [5.42, 2.24, 8.99], [1.41, 0.85, 8.57], [3.19, 7.72, 2.39], [4.87, 1.04, 5.29], [10.54, 11.24, 12.32], [2.49, 10.15, 7.28], [10.16, 1.48, 1.82], [11.81, 7.27, 4.49], [1.9, 14.07, 0.45], [8.21, 2.96, 11.16], [6.21, 9.67, 1.43]], "P": [[12.44, 5.42, 1.71], [6.66, 5.97, 9.42], [4.99, 6.89, 0.98], [4.27, 7.7, 13.31], [12.92, 5.02, 6.9], [4.64, 4.8, 1.59], [10.66, 6.52, 1.15], [11.09, 5.36, 5.62], [2.45, 8.39, 0.07], [3.96, 0.79, 1.01]], "Se": [[6.46, 8.13, 10.64], [4.4, 5.31, 9.82], [0.51, 14.19, 2.42], [3.08, 2.44, 4.04], [3.12, 14.16, 9.86], [9.34, 9.3, 13.19], [9.27, 6.42, 8.23], [8.13, 12.36, 5.72], [5.59, 5.39, 3.59], [9.82, 1.68, 6.25], [7.74, 3.28, 8.87], [8.49, 1.01, 0.21], [10.0, 7.68, 3.0], [0.99, 6.72, 13.8], [6.28, 3.62, 0.59], [13.66, 3.93, 11.91], [5.73, 3.13, 6.37], [4.48, 9.73, 3.04], [13.67, 0.54, 9.76], [6.22, 6.6, 7.2], [9.42, 3.34, 3.1], [12.03, 10.38, 10.64], [11.86, 3.8, 8.54], [3.22, 3.74, 12.52], [10.52, 13.86, 3.17], [5.38, 9.72, 13.46], [0.78, 0.57, 12.82], [7.13, 7.44, 1.33], [12.05, 2.01, 0.49], [1.53, 3.24, 8.66], [1.15, 3.5, 1.16], [11.84, 12.66, 6.53], [2.53, 5.73, 6.16], [10.34, 1.85, 11.26], [5.32, 11.47, 10.28], [13.2, 2.61, 4.24], [3.26, 8.58, 8.92], [1.21, 0.25, 6.3], [0.65, 11.2, 8.42], [6.92, 0.9, 3.49], [6.52, 0.17, 8.06], [8.75, 12.66, 11.66]], "Te": [[8.3, 5.33, 12.21], [0.48, 7.51, 11.43], [11.89, 9.12, 6.39], [1.43, 8.93, 5.27], [13.02, 7.28, 8.14], [6.3, 1.21, 11.76], [13.96, 6.83, 3.13], [11.81, 12.77, 13.94], [8.96, 10.47, 9.02], [8.15, 11.4, 1.91], [10.55, 0.01, 7.99], [5.47, 13.23, 0.44], [1.51, 11.54, 11.88], [2.09, 11.47, 0.25], [4.22, 11.81, 6.34], [7.69, 8.94, 5.29], [0.45, 11.3, 4.27], [12.98, 9.7, 0.3]]}}, "density": {"method": "The volume that VASP's r²SCAN+rVV10 gave after the learned potential's quench.", "known_error": "It was about 4% under the measured density in 32 chalcogenide glasses and films.", "g_per_cm3": 4.6}, "thermal_conductivity": {"method": "Calculated by the harmonic theory of Allen and Feldman, in r²SCAN+rVV10 without spin, by our plane-wave PAW DFT code. That relaxed the cell's atoms again at its volume, to 0.003 eV/Å, and found its force constants by perturbation theory, at 300 eV and Γ. They were interpolated to 4×4×4 wavevectors, with the long-ranged forces of the Born charges. A mode's diffusivity sums its couplings to the others by the heat flux, and we gave that sum's delta function a Gaussian's standard deviation of 0.4 meV, which is four spacings of the lower half of the modes. The modes have Bose–Einstein statistics, and the structure is frozen at every temperature. Anharmonicity, the long free paths of sound waves, any electrons' heat and a film's interfaces are left out.", "known_error": "It usually reads low, and it failed its check on changes. For about 35 chalcogenide glasses and films at room temperature, it gave a median of about 0.75 of the measured value, and 0.6 to 1.15 for eight in ten. Most bulk selenides read about 0.7, as did Ge₂Sb₂Te₅, the best-measured film, while one laboratory's films and two Te-rich glasses mostly read high. It followed the changes among bulk Ge–Ga–Se glasses, but among like tellurides it did worse than assuming none. Other temperatures are unchecked, and many such glasses soften or crystallise below 600 K.", "at_300_k_w_per_m_k": 0.15, "along_x_y_and_z_at_300_k_w_per_m_k": [0.128, 0.184, 0.138], "by_temperature_w_per_m_k": {"100 K": 0.136, "150 K": 0.144, "200 K": 0.147, "250 K": 0.149, "300 K": 0.15, "400 K": 0.151, "500 K": 0.151, "600 K": 0.151}}, "dielectric_response": {"method": "Perturbation theory in r²SCAN+rVV10 by our DFT code, on one shifted k-point, with the ions' part from the harmonic modes at Γ. One soft mode can dominate that part in a cell.", "known_error": "These weren't checked against measurements, and defect levels in a quenched cell's gap can inflate them. In 99 chalcogenide cells the electronic constant was a median 6% above that of a method in VASP, and the static one 9%. In this cell, the program warned that the k-points may be too few for this response.", "electronic_dielectric_constant": 9.12, "static_dielectric_constant": 13.5, "mean_born_charges_e": {"Ge": 2.23, "P": 0.4, "Se": -1.48, "Te": -0.49}}, "run_times": ["r²SCAN+rVV10 relaxation, perturbation theory with a field and Allen–Feldman sums in our DFT code (100 atoms): 918 s on 16 vCPUs (AMD EPYC)."]}